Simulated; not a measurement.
{"formula": "Sr2MgSbAs", "space_group": "Cmc2_1", "property": "Pockels effect", "method": {"name": "r²SCAN perturbation theory for χ⁽²⁾, the Raman tensors and the Born charges, and r²SCAN+rVV10 finite displacements for the vibrations at Γ, in a clamped cell at 0 K and at low optical frequency", "program": "The DFT code, with our own scripts for combining those by Veithen, Gonze and Ghosez's formula", "known_error": "In our tests on three crystals whose gaps in r²SCAN are under 1.5 eV, CdSe's r was 0.9 times the measured one, GaAs's 1.4 times, and CuCl's had the wrong sign."}, "notes": ["r is in Voigt's notation, with x, y and z along a, b and c. Symmetry gives the entries that aren't listed, and all change sign in the inverted crystal.", "Each largest value is over all polarisations of the light and directions of the field. The field's sense, which isn't given, is the one that makes r positive, and its parts' signs follow that.", "A field E changes the refractive index n by −n³rE/2.", "The values leave out spin–orbit coupling.", "The remaining notes are on the crystal's structure and ground state.", "The gap in r²SCAN+rVV10 is typically 20 to 30% too narrow, by our tests."], "values": {"largest_r_pm_per_V": 1.64, "largest_n3r_pm_per_V": 37.8, "largest_n3r_over_the_permittivity_along_the_field_pm_per_V": 2.71, "of_the_largest_r": {"light_polarised": "along c", "field": "along c", "electrons_part_pm_per_V": -0.17, "ions_part_pm_per_V": 1.81, "clamped_permittivity_along_the_field": 13.9, "vibrations_that_give_most": [{"frequency_cm-1": 132, "part_pm_per_V": 0.53, "kinetic_energy": "58% on Sr, 25% on As and 16% on Sb"}, {"frequency_cm-1": 56, "part_pm_per_V": 0.49, "kinetic_energy": "42% on Sr, 41% on Sb and 15% on As"}, {"frequency_cm-1": 186, "part_pm_per_V": 0.44, "kinetic_energy": "88% on Mg"}]}, "r_pm_per_V": {"r33": -1.64, "r42": 0.75, "r23": 0.71, "r51": -0.27, "r13": -0.05}, "electrons_parts_pm_per_V": {"r33": 0.17, "r42": 0.41, "r23": 0.42, "r51": -0.19, "r13": -0.19}, "ions_parts_pm_per_V": {"r33": -1.81, "r42": 0.34, "r23": 0.29, "r51": -0.08, "r13": 0.14}, "refractive_indices_for_light_polarised": {"along a": 2.843, "along b": 2.792, "along c": 2.842}}, "structure": {"cell": {"a": 4.555, "b": 17.025, "c": 8.041}, "sites": [["Sr", "4a", 0, 0.0393, 0], ["Sr", "4a", 0, 0.2129, 0.3603], ["Mg", "4a", 0, 0.403, 0.1572], ["Sb", "4a", 0, 0.4332, 0.7966], ["As", "4a", 0, 0.1697, 0.7377]], "relaxed_in": "r²SCAN+rVV10", "starting_structure": "a calculated one from the Open Quantum Materials Database"}, "ground_state": {"method": "r²SCAN+rVV10", "program": "dft", "energy_above_hull_meV_per_atom": 5, "magnetic_order": "none"}, "notes_on_the_results": {"notes": ["The electrons' response keeps r²SCAN's own gap, which is about 1.3 eV on its k-mesh, though a mesh can miss the band edges. The cell is clamped, as above its acoustic resonances, so the part that a piezoelectric strain adds is left out.", "The product n³r is largest for about the same light and field as r.", "The ratio of n³r to the clamped permittivity along the field is largest for about the same light and field as r."]}, "run_times": {"this_property": ["r²SCAN DFPT Raman tensors and χ⁽²⁾ with their ground state (10 atoms, 75 k-points, 1,183-point k-mesh for the density and further k-points of its own for the field's response): 8.5 min on 16 vCPUs (AMD EPYC).", "r²SCAN+rVV10 finite-difference Γ-point phonons with their ground state (10 atoms, 80 k-points): 96 s on 16 vCPUs (AMD EPYC).", "r²SCAN DFPT permittivity and Born charges with their ground state (10 atoms, 80 k-points, further k-points of its own for the field's response): 62 s on 16 vCPUs (AMD EPYC).", "Together these used 3.0 vCPU-hours."]}}